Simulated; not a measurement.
{"formula": "Sc2Co5GaSi2", "space_group": "P4/mbm", "property": "orbital make-up of the electronic states", "method": {"name": "r²SCAN, with Löwdin's projections of the states", "program": "our DFT code", "known_error": "In our tests on 61 crystals, our DFT code and VASP agreed within 0.05 eV on a centre and 1 point on a share nine times in ten, but another choice of orbitals often changes a share by 10 to 60% of itself, and typically moves a centre by 0.1 eV, or by 0.3 for an early metal's d and 0.7 for a metal's p."}, "notes": ["Our DFT code projects the states on free atoms' orbitals, made orthogonal by Löwdin's method, and our own script averages over energy, so counts and shares are approximate.", "A shell's centre is the mean energy of the middle 80% of its filled states, over all its element's atoms, and its marks are the means around their 10% and 90% points. Its count includes its share of the bonds, so a formally empty shell has one too.", "Energies are from the Fermi level, and states are counted down to −12 eV, or −17 for Sc 3d, Ga 4s, Ga 4p and Si 3p. A shell may have gaps between its marks, so its centre is a mean and needn't be a level. Weight in a distant band can pull a mark far out, and the centre too.", "Densities of states are of both spins, and are converged to about 5%, except beside narrow peaks and in dips. Those at the Fermi level are averaged over about 0.1 eV, so beside a steep edge they take in its tail.", "The rest of the states lies in shells that aren't named, such as most elements' outer s, or in no orbital, as between the atoms. Most metals' empty p shells aren't projected on, so their neighbours' counts and shares take in part of that weight.", "The d shell of Sc is wide enough to take in part of the neighbours' states, so its weight in the filled states and at the Fermi level can be too high.", "The remaining notes are on the crystal's structure and ground state.", "r²SCAN puts the magnetic metals Cr, Fe and Co too low in energy beside many of their compounds, so one that has been made can seem unstable, most of all where that element is among its competing phases.", "r²SCAN can give a metal moments that are too large, or that the real one lacks, and can choose the wrong order."], "caution": "The crystal's structure or ground state is in some doubt; see the notes after the results.", "values": {"filled_shells": {"Sc 3d": {"electrons_per_atom": 1.9, "centre_eV": -2.36, "lower_mark_eV": -6.1, "upper_mark_eV": -0.5}, "Co 3d": {"electrons_per_atom": 7.9, "centre_eV": -2.23, "lower_mark_eV": -4.0, "upper_mark_eV": -1.0}, "Ga 4s": {"electrons_per_atom": 1.2, "centre_eV": -7.17, "lower_mark_eV": -8.9, "upper_mark_eV": -4.0}, "Ga 4p": {"electrons_per_atom": 2.6, "centre_eV": -3.44, "lower_mark_eV": -6.8, "upper_mark_eV": -1.3}, "Si 3p": {"electrons_per_atom": 3.0, "centre_eV": -4.44, "lower_mark_eV": -6.8, "upper_mark_eV": -1.8}}, "states_at_the_fermi_level_per_eV_per_atom": 0.43, "mean_states_per_eV_per_atom_in_ranges_from_the_fermi_level": {"−1.5 to 0 eV": 0.89, "−0.3 to 0 eV": 0.42, "0 to 0.3 eV": 0.55, "0 to 1.5 eV": 0.7}, "shares_at_the_fermi_level_percent": {"Co 3d": 53, "Sc 3d": 17, "Si 3p": 7, "Ga 4p": 5, "Ga 4s": 1, "the rest": 17}, "states_at_the_fermi_level_per_eV_per_atom_of_its_element": {"Sc 3d": 0.37, "Co 3d": 0.45, "Ga 4s": 0.029, "Ga 4p": 0.2, "Si 3p": 0.16}}, "structure": {"cell": {"a": 9.106, "c": 3.172}, "sites": [["Sc", "4g", 0.1752, 0.6752, 0], ["Co", "2c", 0, 0.5, 0.5], ["Co", "8j", 0.065, 0.2096, 0.5], ["Ga", "2a", 0, 0, 0], ["Si", "4g", 0.3786, 0.8786, 0]], "relaxed_in": "r²SCAN", "starting_structure": "a calculated one from the Alexandria database"}, "ground_state": {"method": "r²SCAN", "program": "our DFT code", "energy_above_hull_meV_per_atom": 99, "magnetic_order": "antiferromagnetic", "kind_of_order_is_decided_in_this_method": false}, "notes_on_the_results": {"notes": ["Within 1.5 eV of the Fermi level the density of states, per eV and atom and averaged over about 0.1 eV, is highest (2.00) at the lower end of that range. Within 1.5 eV of the Fermi level it is lowest (0.36) at −0.50 eV.", "The remaining notes are on the crystal's structure and ground state.", "The magnetic order is undecided, since the lowest states are too close to rank with confidence.", "Against the structure on which the magnetic orders were first compared, the lowest one's relaxation strains the crystal by up to 2.7%."]}, "run_times": {"this_property": ["Our DFT code, r²SCAN single point with density of states (20 atoms, 176 k-points, 1,344-point k-mesh for the density of states, spin-polarised): 4.7 min on 16 vCPUs (Intel Xeon)."]}}